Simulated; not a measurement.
{"material": "amorphous Ta₀.₉Al₀.₁O₁.₇₅N₀.₄₄ on Si", "family": "amorphous insulators on silicon, germanium and other cubic channels", "design": {"channel": "Si", "host": "Ta", "guest": "Al", "share": 0.1, "nitrogen": 0.2}, "what": "one periodic stack of amorphous Ta₀.₉Al₀.₁O₁.₇₅N₀.₄₄ and Si(001), with two interfaces", "formula": "Al4Ta33N19O76Si88", "method": "A stack is periodic, with two abrupt interfaces on Si(001), and has no native oxide, interlayer, hydrogen or fixed charge. The insulator has just enough extra anions to take the electrons of the faces' cut bonds. The insulator was melted and quenched between the faces by the learned potential PET-MAD, with every mass set to 25 u, under restraints that keep the channel whole, its back bonds free of anions, the anions apart and the film unpolarised. Then r²SCAN relaxed it for up to about eight steps at one k-point, with the channel's inner planes held, and lined up the two sides by the potentials at their atoms. The insulator's edges are medians over 6 cells of the glass alone, which PET-MAD quenched and r²SCAN relaxed. They are from PBE0 with 1/ε∞ of exact exchange, in one snapshot of PET-MAD's zero-point and 300 K vibrations. The channel's edges are HSE06's at r²SCAN's lattice, with the valence edge raised as spin–orbit coupling raises r²SCAN's. The code is our DFT code, but for the channel's lattice and spin–orbit shift and the glass's ε∞, which are VASP's.", "check_against_measurements": {"summary": "This method failed its check, against internal photoemission from one group on 12 channels and photoemission from seven groups on silicon. Between channels, a change in the insulator's conduction edge over the channel's valence edge was 0.68 eV off (root mean square), where 0.5 was allowed and predicting no change gives 0.70. A change of insulator was 0.69 eV off for electrons, against 0.64, and 0.87 for holes, against 0.92. Without silica, both were about twice as far off as predicting no change. Against internal photoemission, the conduction edges of insulators other than silica lay 0.5 eV too low on silicon, on average, and 0.5 eV too high on germanium. Barriers for holes were 0.7 eV too high on average, and Al₂O₃'s and HfO₂'s on silicon 0.9 to 2.3 eV too high. Nine of the alloy channels weren't compared, SiGe among them. The channel's gap, which the barrier for electrons subtracts, is unchecked, as are the density, the permittivity and the bonds.", "properties": {}}, "caveats": ["The potential feels no long-range field, and it sets where the ions near the interface end up, and so the interface's dipole. Melting eight pairs again in r²SCAN moved their mean barriers by up to 0.7 eV, and the standard errors leave that out.", "A stack has a gap if r²SCAN gives it over 0.3 eV at its one k-point. The others are averaged in, and the mean is unsound if they are the majority.", "By our own rule, a cell is partly crystallised if its cations' strongest Bragg peak is over half a perfect crystal's. Glassy ones have 0.15 to 0.4 of it, and some lie between.", "The hybrid's gaps of these glasses can miss those of real films by about 2 eV either way. Silica's is 9.9 eV against a measured 8.9 (Afanas'ev and Stesmans, 2000)."], "against_photoemission": "This very pair wasn't compared. In the check's Ta₂O₅ on Si, the barrier for holes is 0.53 eV above one group's measured value. Nitrogen moves the valence edge, and this design may miss by another amount.", "this_stack": {"electron_barrier_ev": 0.381, "hole_barrier_ev": 2.847, "r2scan_gap_at_one_k_point_ev": 0.776}, "mean_of_all_stacks": {"electron_barrier_ev": 0.437, "hole_barrier_ev": 2.794, "percent_with_a_gap": 80.0}, "partly_crystallised": false, "strongest_bragg_peak_of_the_cations": 0.187, "mean_atom_of_the_channel_faces": {"bonds_to_insulator_anions": 2.0, "bonds_to_insulator_cations": 0.0, "bonds_along_the_face": 0.0, "share_with_under_four_bonds": 0.0}, "largest_force_left_ev_angstrom": 0.23, "quench_ps": 14.1, "structure_from_learned_potential": {"lattice_angstrom": [[10.88, 0.0, 0.0], [0.0, 10.88, 0.0], [0.0, 0.0, 31.541]], "sites_fractional": [["Si", 0.0137, 0.029, 0.4306], ["Si", 0.2312, 0.2332, 0.4328], ["Si", 0.0236, 0.525, 0.4346], ["Si", 0.2256, 0.7377, 0.4333], ["Si", 0.5196, 0.0222, 0.4257], ["Si", 0.7286, 0.2273, 0.4255], ["Si", 0.5111, 0.5397, 0.4384], ["Si", 0.7322, 0.7303, 0.4311], ["Si", 0.1267, 0.3796, 0.3904], ["Si", 0.3708, 0.1291, 0.3872], ["Si", 0.1169, 0.8762, 0.3902], ["Si", 0.3717, 0.6325, 0.3903], ["Si", 0.6159, 0.3858, 0.3934], ["Si", 0.8769, 0.129, 0.3841], ["Si", 0.6275, 0.8732, 0.3871], ["Si", 0.8761, 0.6222, 0.3898], ["Si", 0.0044, 0.2573, 0.3446], ["Si", 0.2476, 0.998, 0.3459], ["Si", 0.9967, 0.7498, 0.3458], ["Si", 0.2525, 0.5008, 0.3463], ["Si", 0.4994, 0.2555, 0.3463], ["Si", 0.7517, 0.9982, 0.344], ["Si", 0.4989, 0.7507, 0.3452], ["Si", 0.7485, 0.4985, 0.3469], ["Si", 0.125, 0.125, 0.3018], ["Si", 0.375, 0.375, 0.3018], ["Si", 0.125, 0.625, 0.3018], ["Si", 0.375, 0.875, 0.3018], ["Si", 0.625, 0.125, 0.3018], ["Si", 0.875, 0.375, 0.3018], ["Si", 0.625, 0.625, 0.3018], ["Si", 0.875, 0.875, 0.3018], ["Si", 0.0, 0.0, 0.2587], ["Si", 0.25, 0.25, 0.2587], ["Si", 0.0, 0.5, 0.2587], ["Si", 0.25, 0.75, 0.2587], ["Si", 0.5, 0.0, 0.2587], ["Si", 0.75, 0.25, 0.2587], ["Si", 0.5, 0.5, 0.2587], ["Si", 0.75, 0.75, 0.2587], ["Si", 0.125, 0.375, 0.2156], ["Si", 0.375, 0.125, 0.2156], ["Si", 0.125, 0.875, 0.2156], ["Si", 0.375, 0.625, 0.2156], ["Si", 0.625, 0.375, 0.2156], ["Si", 0.875, 0.125, 0.2156], ["Si", 0.625, 0.875, 0.2156], ["Si", 0.875, 0.625, 0.2156], ["Si", 0.0, 0.25, 0.1725], ["Si", 0.25, 0.0, 0.1725], ["Si", 0.0, 0.75, 0.1725], ["Si", 0.25, 0.5, 0.1725], ["Si", 0.5, 0.25, 0.1725], ["Si", 0.75, 0.0, 0.1725], ["Si", 0.5, 0.75, 0.1725], ["Si", 0.75, 0.5, 0.1725], ["Si", 0.125, 0.125, 0.1293], ["Si", 0.375, 0.375, 0.1293], ["Si", 0.125, 0.625, 0.1293], ["Si", 0.375, 0.875, 0.1293], ["Si", 0.625, 0.125, 0.1293], ["Si", 0.875, 0.375, 0.1293], ["Si", 0.625, 0.625, 0.1293], ["Si", 0.875, 0.875, 0.1293], ["Si", 0.9998, 0.998, 0.0858], ["Si", 0.2548, 0.2504, 0.0848], ["Si", 0.0018, 0.4968, 0.0854], ["Si", 0.2459, 0.7562, 0.0866], ["Si", 0.498, 0.9998, 0.086], ["Si", 0.7487, 0.2516, 0.0855], ["Si", 0.4954, 0.4973, 0.0866], ["Si", 0.7546, 0.7499, 0.0881], ["Si", 0.1332, 0.3785, 0.0415], ["Si", 0.3718, 0.1183, 0.0401], ["Si", 0.1243, 0.8779, 0.0402], ["Si", 0.3666, 0.625, 0.0466], ["Si", 0.612, 0.3676, 0.0421], ["Si", 0.8767, 0.1248, 0.0436], ["Si", 0.6337, 0.877, 0.0469], ["Si", 0.872, 0.6232, 0.0441], ["Si", 0.0263, 0.2288, 0.0031], ["Si", 0.2296, 0.0199, 0.9931], ["Si", 0.011, 0.7317, 0.001], ["Si", 0.2245, 0.5358, 0.9977], ["Si", 0.5121, 0.2191, 0.9954], ["Si", 0.7322, 0.0199, 0.0008], ["Si", 0.5188, 0.7317, 0.0107], ["Si", 0.7178, 0.5197, 0.006], ["N", 0.9999, 0.7952, 0.5477], ["O", 0.7947, 0.4485, 0.7265], ["N", 0.8605, 0.3137, 0.5548], ["O", 0.3076, 0.4984, 0.957], ["Ta", 0.4176, 0.8602, 0.9214], ["O", 0.6256, 0.6345, 0.4478], ["O", 0.042, 0.2373, 0.5072], ["O", 0.7091, 0.3799, 0.6512], ["N", 0.5985, 0.1432, 0.7504], ["O", 0.3503, 0.9256, 0.866], ["O", 0.9737, 0.6702, 0.8776], ["O", 0.205, 0.1986, 0.768], ["Ta", 0.8306, 0.8925, 0.8104], ["O", 0.0982, 0.3826, 0.8207], ["Ta", 0.3824, 0.6081, 0.5354], ["N", 0.1574, 0.2685, 0.5769], ["Al", 0.0736, 0.6498, 0.5679], ["Ta", 0.507, 0.1198, 0.5925], ["O", 0.9759, 0.6618, 0.6154], ["Ta", 0.475, 0.2992, 0.8898], ["O", 0.0792, 0.3601, 0.7346], ["Ta", 0.2326, 0.2843, 0.8279], ["O", 0.0662, 0.0496, 0.7147], ["O", 0.7673, 0.2986, 0.7955], ["Ta", 0.9498, 0.42, 0.703], ["O", 0.456, 0.2449, 0.9483], ["O", 0.7362, 0.4625, 0.8803], ["O", 0.8022, 0.786, 0.4728], ["O", 0.4796, 0.9753, 0.5654], ["O", 0.1688, 0.5631, 0.8856], ["O", 0.3674, 0.736, 0.6629], ["O", 0.8137, 0.2003, 0.9032], ["O", 0.2843, 0.7983, 0.476], ["O", 0.9703, 0.8059, 0.8007], ["O", 0.7633, 0.8157, 0.5647], ["O", 0.2001, 0.5432, 0.6232], ["O", 0.9732, 0.4163, 0.8853], ["Ta", 0.0255, 0.5394, 0.8375], ["Ta", 0.8809, 0.7991, 0.6106], ["O", 0.6149, 0.5883, 0.8059], ["O", 0.3723, 0.5972, 0.8393], ["Ta", 0.1192, 0.3844, 0.6168], ["O", 0.7034, 0.8379, 0.7763], ["O", 0.2783, 0.732, 0.9174], ["Al", 0.1861, 0.0443, 0.7524], ["N", 0.6124, 0.6247, 0.9856], ["N", 0.111, 0.6304, 0.9766], ["O", 0.9585, 0.303, 0.965], ["O", 0.1266, 0.6307, 0.4475], ["Ta", 0.7059, 0.051, 0.9021], ["O", 0.6244, 0.1256, 0.4345], ["O", 0.4181, 0.5444, 0.588], ["O", 0.7561, 0.7092, 0.9125], ["N", 0.5474, 0.8923, 0.7063], ["O", 0.7855, 0.0022, 0.709], ["O", 0.3004, 0.5023, 0.7016], ["Ta", 0.6311, 0.5975, 0.923], ["Ta", 0.4843, 0.0536, 0.7084], ["Ta", 0.3549, 0.5533, 0.9008], ["Ta", 0.104, 0.7052, 0.9157], ["Al", 0.8392, 0.8406, 0.9216], ["Ta", 0.7296, 0.4629, 0.8203], ["O", 0.9655, 0.7905, 0.9538], ["O", 0.0496, 0.4902, 0.5633], ["O", 0.6538, 0.6471, 0.7096], ["Al", 0.9948, 0.3937, 0.5247], ["O", 0.9665, 0.9229, 0.6418], ["N", 0.5162, 0.4565, 0.909], ["N", 0.3378, 0.3973, 0.7801], ["O", 0.4638, 0.0994, 0.6491], ["O", 0.1294, 0.1204, 0.4389], ["Ta", 0.7129, 0.8136, 0.7116], ["O", 0.5564, 0.9574, 0.9127], ["O", 0.4433, 0.5243, 0.4855], ["N", 0.3333, 0.9894, 0.7298], ["N", 0.4942, 0.6936, 0.9072], ["N", 0.478, 0.9729, 0.4738], ["Ta", 0.3478, 0.8079, 0.719], ["Ta", 0.9287, 0.0493, 0.6809], ["Ta", 0.8103, 0.2879, 0.613], ["O", 0.2847, 0.9731, 0.9481], ["O", 0.8754, 0.2219, 0.713], ["O", 0.788, 0.2406, 0.4731], ["Ta", 0.252, 0.3384, 0.7239], ["O", 0.595, 0.1718, 0.8777], ["O", 0.6643, 0.1857, 0.595], ["O", 0.1617, 0.9642, 0.8002], ["O", 0.2544, 0.0271, 0.5258], ["N", 0.7974, 0.9295, 0.8693], ["O", 0.7647, 0.4658, 0.9592], ["Ta", 0.3815, 0.907, 0.5129], ["O", 0.4073, 0.2231, 0.5613], ["O", 0.4, 0.2356, 0.7207], ["O", 0.9438, 0.0085, 0.4772], ["O", 0.1234, 0.1263, 0.9842], ["O", 0.8611, 0.0537, 0.7908], ["N", 0.1771, 0.7932, 0.726], ["O", 0.2217, 0.6512, 0.5438], ["O", 0.6304, 0.1275, 0.9864], ["Ta", 0.773, 0.1686, 0.7579], ["N", 0.9547, 0.3803, 0.6429], ["Ta", 0.8715, 0.8708, 0.5201], ["O", 0.8894, 0.7879, 0.7243], ["Ta", 0.64, 0.4802, 0.6973], ["O", 0.7552, 0.7943, 0.6518], ["N", 0.7806, 0.9722, 0.9528], ["Ta", 0.4465, 0.5489, 0.7913], ["O", 0.5552, 0.4247, 0.7449], ["O", 0.3985, 0.1792, 0.8205], ["N", 0.2803, 0.2851, 0.48], ["O", 0.8425, 0.0339, 0.5476], ["O", 0.5463, 0.37, 0.8253], ["Ta", 0.3547, 0.5697, 0.6491], ["Ta", 0.2503, 0.2017, 0.5305], ["O", 0.1153, 0.6189, 0.7927], ["Ta", 0.8841, 0.1732, 0.5162], ["N", 0.3168, 0.3674, 0.8738], ["Ta", 0.8576, 0.3572, 0.9198], ["O", 0.446, 0.8261, 0.9799], ["O", 0.4106, 0.6879, 0.7575], ["O", 0.2091, 0.3132, 0.6642], ["O", 0.8892, 0.1469, 0.6327], ["N", 0.875, 0.5421, 0.8072], ["O", 0.0092, 0.5801, 0.7088], ["O", 0.1682, 0.1486, 0.8627], ["Ta", 0.0374, 0.7143, 0.7482], ["O", 0.0952, 0.8754, 0.8896], ["Ta", 0.193, 0.9793, 0.8571], ["O", 0.5058, 0.4917, 0.6596], ["Ta", 0.4807, 0.268, 0.7795], ["O", 0.4628, 0.7544, 0.5353], ["O", 0.9683, 0.472, 0.4782]]}, "structure_after_r2scan": {"lattice_angstrom": [[10.88, 0.0, 0.0], [0.0, 10.88, 0.0], [0.0, 0.0, 31.541]], "sites_fractional": [["Si", 0.0071, 0.0242, 0.427], ["Si", 0.2315, 0.2221, 0.4289], ["Si", 0.0336, 0.5146, 0.4347], ["Si", 0.2319, 0.7325, 0.4344], ["Si", 0.5279, 0.0207, 0.4247], ["Si", 0.7305, 0.2247, 0.4242], ["Si", 0.5054, 0.5391, 0.4376], ["Si", 0.7328, 0.7215, 0.4303], ["Si", 0.1316, 0.3751, 0.3889], ["Si", 0.3764, 0.1225, 0.3859], ["Si", 0.12, 0.8718, 0.3914], ["Si", 0.3729, 0.6328, 0.3888], ["Si", 0.6138, 0.3827, 0.3941], ["Si", 0.8735, 0.1272, 0.3813], ["Si", 0.633, 0.8703, 0.3871], ["Si", 0.8796, 0.6135, 0.3913], ["Si", 0.004, 0.2566, 0.3437], ["Si", 0.2473, 0.9951, 0.3456], ["Si", 0.9973, 0.7466, 0.3466], ["Si", 0.2532, 0.5012, 0.3453], ["Si", 0.4997, 0.2547, 0.3457], ["Si", 0.7501, 0.996, 0.3425], ["Si", 0.5006, 0.7519, 0.3447], ["Si", 0.7475, 0.4963, 0.3471], ["Si", 0.125, 0.125, 0.3018], ["Si", 0.375, 0.375, 0.3018], ["Si", 0.125, 0.625, 0.3018], ["Si", 0.375, 0.875, 0.3018], ["Si", 0.625, 0.125, 0.3018], ["Si", 0.875, 0.375, 0.3018], ["Si", 0.625, 0.625, 0.3018], ["Si", 0.875, 0.875, 0.3018], ["Si", 0.0, 0.0, 0.2587], ["Si", 0.25, 0.25, 0.2587], ["Si", 0.0, 0.5, 0.2587], ["Si", 0.25, 0.75, 0.2587], ["Si", 0.5, 0.0, 0.2587], ["Si", 0.75, 0.25, 0.2587], ["Si", 0.5, 0.5, 0.2587], ["Si", 0.75, 0.75, 0.2587], ["Si", 0.125, 0.375, 0.2156], ["Si", 0.375, 0.125, 0.2156], ["Si", 0.125, 0.875, 0.2156], ["Si", 0.375, 0.625, 0.2156], ["Si", 0.625, 0.375, 0.2156], ["Si", 0.875, 0.125, 0.2156], ["Si", 0.625, 0.875, 0.2156], ["Si", 0.875, 0.625, 0.2156], ["Si", 0.0, 0.25, 0.1725], ["Si", 0.25, 0.0, 0.1725], ["Si", 0.0, 0.75, 0.1725], ["Si", 0.25, 0.5, 0.1725], ["Si", 0.5, 0.25, 0.1725], ["Si", 0.75, 0.0, 0.1725], ["Si", 0.5, 0.75, 0.1725], ["Si", 0.75, 0.5, 0.1725], ["Si", 0.125, 0.125, 0.1293], ["Si", 0.375, 0.375, 0.1293], ["Si", 0.125, 0.625, 0.1293], ["Si", 0.375, 0.875, 0.1293], ["Si", 0.625, 0.125, 0.1293], ["Si", 0.875, 0.375, 0.1293], ["Si", 0.625, 0.625, 0.1293], ["Si", 0.875, 0.875, 0.1293], ["Si", 0.9994, 0.9986, 0.0852], ["Si", 0.2525, 0.2518, 0.085], ["Si", 0.002, 0.4978, 0.0847], ["Si", 0.2463, 0.7553, 0.0861], ["Si", 0.4989, 0.9977, 0.0868], ["Si", 0.75, 0.2512, 0.0859], ["Si", 0.4941, 0.4988, 0.0866], ["Si", 0.7548, 0.75, 0.0875], ["Si", 0.1337, 0.3809, 0.0396], ["Si", 0.3693, 0.1143, 0.0425], ["Si", 0.1234, 0.8769, 0.0393], ["Si", 0.366, 0.6248, 0.0449], ["Si", 0.6149, 0.3699, 0.0432], ["Si", 0.8768, 0.1271, 0.0425], ["Si", 0.6325, 0.8769, 0.046], ["Si", 0.8728, 0.6243, 0.0424], ["Si", 0.0282, 0.2296, 0.0017], ["Si", 0.2295, 0.0192, 0.9935], ["Si", 0.0116, 0.7329, 0.9986], ["Si", 0.2256, 0.5376, 0.9947], ["Si", 0.5108, 0.2193, 0.0014], ["Si", 0.7286, 0.0237, 0.0011], ["Si", 0.5191, 0.7309, 0.0096], ["Si", 0.7188, 0.5194, 0.0049], ["N", 0.9877, 0.8158, 0.5509], ["O", 0.7775, 0.4323, 0.7192], ["N", 0.8798, 0.309, 0.5519], ["O", 0.3075, 0.5024, 0.9532], ["Ta", 0.4115, 0.8601, 0.9198], ["O", 0.6222, 0.6311, 0.4471], ["O", 0.0584, 0.1665, 0.5153], ["O", 0.7242, 0.4415, 0.6368], ["N", 0.6042, 0.1537, 0.7451], ["O", 0.3472, 0.9217, 0.8624], ["O", 0.9715, 0.6626, 0.8748], ["O", 0.2084, 0.2055, 0.7627], ["Ta", 0.8298, 0.9, 0.8104], ["O", 0.106, 0.3827, 0.8166], ["Ta", 0.3569, 0.6217, 0.5313], ["N", 0.1487, 0.3434, 0.5595], ["Al", 0.0608, 0.6718, 0.5761], ["Ta", 0.5066, 0.1386, 0.5883], ["O", 0.9636, 0.7015, 0.6234], ["Ta", 0.4634, 0.2964, 0.8998], ["O", 0.0885, 0.3593, 0.7248], ["Ta", 0.2414, 0.2836, 0.8226], ["O", 0.0682, 0.0612, 0.7075], ["O", 0.765, 0.302, 0.7958], ["Ta", 0.9442, 0.4151, 0.7002], ["O", 0.4373, 0.2536, 0.9574], ["O", 0.7382, 0.4735, 0.8783], ["O", 0.8014, 0.7704, 0.4735], ["O", 0.5005, 0.9983, 0.5573], ["O", 0.17, 0.5621, 0.8821], ["O", 0.3721, 0.7355, 0.6589], ["O", 0.8023, 0.2058, 0.9029], ["O", 0.2961, 0.7739, 0.4799], ["O", 0.9671, 0.8117, 0.798], ["O", 0.7518, 0.8257, 0.5629], ["O", 0.1749, 0.58, 0.6241], ["O", 0.9707, 0.4087, 0.8803], ["Ta", 0.0259, 0.5351, 0.8343], ["Ta", 0.8747, 0.8339, 0.6077], ["O", 0.6222, 0.6022, 0.8021], ["O", 0.3792, 0.5935, 0.8356], ["Ta", 0.117, 0.4135, 0.613], ["O", 0.7058, 0.8523, 0.7746], ["O", 0.277, 0.7303, 0.9127], ["Al", 0.1875, 0.0535, 0.7453], ["N", 0.6129, 0.6235, 0.9842], ["N", 0.112, 0.6335, 0.9735], ["O", 0.9647, 0.3018, 0.9617], ["O", 0.1326, 0.6241, 0.4469], ["Ta", 0.6989, 0.0532, 0.903], ["O", 0.631, 0.1221, 0.4399], ["O", 0.3859, 0.5446, 0.5835], ["O", 0.7566, 0.7125, 0.9119], ["N", 0.5471, 0.8975, 0.7071], ["O", 0.7975, 0.0124, 0.7122], ["O", 0.2967, 0.5198, 0.7016], ["Ta", 0.632, 0.5994, 0.9217], ["Ta", 0.4868, 0.0585, 0.7049], ["Ta", 0.3562, 0.5562, 0.8968], ["Ta", 0.1015, 0.7055, 0.912], ["Al", 0.8361, 0.8454, 0.9214], ["Ta", 0.7276, 0.4705, 0.819], ["O", 0.9666, 0.7945, 0.9514], ["O", 0.9982, 0.5254, 0.5706], ["O", 0.6621, 0.6628, 0.6997], ["Al", 0.0082, 0.4139, 0.5319], ["O", 0.9659, 0.9677, 0.6321], ["N", 0.5176, 0.4563, 0.9084], ["N", 0.3383, 0.4031, 0.7752], ["O", 0.4913, 0.0969, 0.6457], ["O", 0.1195, 0.1204, 0.4356], ["Ta", 0.7172, 0.8295, 0.7092], ["O", 0.5496, 0.9581, 0.9101], ["O", 0.4304, 0.5315, 0.4838], ["N", 0.3287, 0.9928, 0.7204], ["N", 0.4937, 0.6934, 0.9051], ["N", 0.4707, 0.9619, 0.4693], ["Ta", 0.3446, 0.8108, 0.7142], ["Ta", 0.923, 0.0715, 0.6776], ["Ta", 0.7994, 0.3103, 0.6063], ["O", 0.2857, 0.9721, 0.948], ["O", 0.8871, 0.2294, 0.7147], ["O", 0.8125, 0.2505, 0.4671], ["Ta", 0.2619, 0.3517, 0.7196], ["O", 0.5804, 0.1803, 0.8809], ["O", 0.6461, 0.2402, 0.5843], ["O", 0.1676, 0.9641, 0.7918], ["O", 0.261, 0.0244, 0.5277], ["N", 0.7918, 0.9347, 0.8697], ["O", 0.7667, 0.4653, 0.9579], ["Ta", 0.387, 0.9109, 0.5141], ["O", 0.373, 0.2228, 0.5693], ["O", 0.402, 0.2417, 0.7142], ["O", 0.9303, 0.9983, 0.4721], ["O", 0.1252, 0.1263, 0.9832], ["O", 0.8603, 0.0632, 0.7932], ["N", 0.1752, 0.7865, 0.7214], ["O", 0.1962, 0.6584, 0.5446], ["O", 0.6249, 0.1292, 0.9852], ["Ta", 0.7774, 0.175, 0.7577], ["N", 0.9631, 0.3686, 0.6419], ["Ta", 0.8595, 0.8734, 0.5175], ["O", 0.8879, 0.7868, 0.7211], ["Ta", 0.6386, 0.4989, 0.6884], ["O", 0.7485, 0.8502, 0.6504], ["N", 0.7751, 0.9757, 0.9524], ["Ta", 0.4556, 0.5574, 0.786], ["O", 0.5454, 0.4477, 0.7367], ["O", 0.4052, 0.183, 0.81], ["N", 0.2815, 0.2662, 0.4774], ["O", 0.8174, 0.0404, 0.5414], ["O", 0.5498, 0.3896, 0.8155], ["Ta", 0.3444, 0.5705, 0.645], ["Ta", 0.2318, 0.2036, 0.5279], ["O", 0.1146, 0.6244, 0.7914], ["Ta", 0.8903, 0.1696, 0.5127], ["N", 0.3202, 0.3614, 0.8715], ["Ta", 0.8599, 0.3584, 0.9186], ["O", 0.4467, 0.8209, 0.977], ["O", 0.4137, 0.7007, 0.7552], ["O", 0.2356, 0.3515, 0.6521], ["O", 0.8267, 0.1658, 0.6365], ["N", 0.879, 0.5337, 0.8016], ["O", 0.9982, 0.5767, 0.7091], ["O", 0.1777, 0.1435, 0.8555], ["Ta", 0.0348, 0.7136, 0.7461], ["O", 0.0936, 0.8719, 0.8834], ["Ta", 0.1924, 0.9735, 0.8494], ["O", 0.4953, 0.4874, 0.6543], ["Ta", 0.4892, 0.2802, 0.7729], ["O", 0.4486, 0.7588, 0.5428], ["O", 0.9963, 0.4508, 0.4793]]}, "definitions": "The barrier for holes is the channel's valence edge less the insulator's, and that for electrons is the insulator's conduction edge less the channel's. By our own rule, the glass's valence edge passes over one filled level for every 20 anions, which in oxides usually puts it 0.2 to 0.7 eV under the highest, and with nitrogen can put it further. Its conduction edge passes over up to as many empty levels that are spread over fewer than ten atoms.", "run_times": ["r²SCAN and HSE06 on the channel's crystal in our DFT code (8 atoms): 26 s on 16 vCPUs (Intel Xeon).", "melt, quench and vibrations of the glass with PET-MAD, 6 runs (102 atoms): 2,300 to 2,448 s each on 4 vCPUs (AMD EPYC).", "r²SCAN relaxation of the glass in our DFT code, 6 runs (102 atoms): 252 to 1,337 s each on 16 vCPUs (AMD EPYC, Intel Xeon).", "levels of the glass in our DFT code, once with HSE06 and twice with dielectric-dependent PBE0, 6 runs (102 atoms): 304 to 1,390 s each on 16 vCPUs (AMD EPYC, Intel Xeon).", "melt and quench of the insulator on the channel with PET-MAD, 10 runs (220 atoms): 478 to 1,344 s each on 16 vCPUs (AMD EPYC, Intel Xeon).", "r²SCAN relaxation of the stack in our DFT code, 10 runs (220 atoms): 142 to 582 s each on 16 vCPUs (AMD EPYC, Intel Xeon)."]}